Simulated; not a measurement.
{"formula": "C35H30BrFN4O4", "space_group": "P1", "property": "relaxed structure and formation energy", "method": {"name": "r²SCAN+rVV10", "program": "dft", "known_error": "On molecular and organic crystals with hydrogen in our tests, none with a Hubbard U, it put 14 formation energies 0.1 eV per atom below their measured enthalpies, and made volumes 5% too small, on average. Its competing phases and elements may have used any of our builds. Put on one zero, their energies agreed within 0.13 meV per atom in nine of ten, but about one magnetic run in fifty ended in another state."}, "notes": ["The hull is built from a list of measured and predicted phases of these elements, in the same method. Most of those were relaxed by a learned potential and then loosely by DFT, which in a few left the potential's cell as it was.", "The formation energy leaves out zero-point energy, which matters with so much hydrogen, and in our tests those of compounds rich in N–H bonds lay 0.06 to 0.19 eV per atom below their measured enthalpies.", "The cohesive energy is relative to free atoms, and not to free molecules.", "An organic compound can lie far above the hull and still keep, since its bonds change only over high barriers.", "The groups are judged by their atoms' distances, and leave out bonds to metals.", "A label such as C1 counts that element's sites, in the structure's order.", "The formation energy is relative to graphite, H₂ molecules, O₂ molecules, N₂ molecules, solid Br₂ and F₂ molecules.", "Our list of phases has no other structure of this formula, so none was compared.", "In a crystal of molecules, the gap in r²SCAN+rVV10 was typically 35 to 45% narrower than by G₀W₀ in our tests."], "caution": "Some of these results are doubtful; see the notes after them.", "values": {"formation_energy_eV_per_atom": -0.132, "energy_above_hull_meV_per_atom": 239, "cohesive_energy_eV_per_atom": 5.1, "band_gap_eV": 2.45, "gap_is_direct": true, "least_direct_gap_eV": 2.45, "density_g_per_cm3": 1.46, "volume_Å3_per_atom": 10.12, "magnetic_order": "none", "covalent_groups_of_non_metals_per_formula_unit": {"C35H30BrFN4O4": 1}, "dimensions_of_bonding": 0, "is_polar": true, "nearest_neighbours_Å": {"H–N": 1.02, "C–H": 1.08, "C–O": 1.22, "C–N": 1.29, "C–C": 1.38, "C–F": 1.39, "C–Br": 1.89}, "neighbours": {"C1, C3, C4, C5, C7, C8, C11, C14, C15, C18, C23, C24, C27, C30, C32, C33, C34 and C35": "1 H at 1.08 to 1.09 Å and 2 C at 1.38 to 1.40 Å (C–C–C 117 to 121°)", "C2": "2 C at 1.39 Å (122° apart) and 1 Br at 1.89 Å", "C6, C12 and C29": "3 C at 1.38 to 1.51 Å", "C9, C17 and C19": "1 N at 1.29 to 1.42 Å and 2 C at 1.38 to 1.51 Å", "C10": "1 F at 1.39 Å and 3 C (1 at 1.51 and 2 at 1.55 Å)", "C13 and C21": "1 O at 1.22 Å, 1 N at 1.36 to 1.37 Å (O–C–N 127 to 128°) and 1 C at 1.55 to 1.56 Å", "C16": "1 N at 1.44 Å and 3 C (1 at 1.51, 1 at 1.55 and 1 at 1.56 Å)", "C20": "2 O at 1.22 and 1.33 Å and 1 N at 1.36 Å", "C22, C25 and C31": "3 H at 1.09 Å and 1 C at 1.52 Å", "C26": "1 O at 1.48 Å and 3 C at 1.52 Å", "C28": "2 H at 1.09 Å (107° apart), 1 N at 1.45 Å and 1 C at 1.51 Å (N–C–C 114°)", "H1, H2, H3, H4, H5, H6, H8, H9, H10, H11, H12, H13, H14, H15, H16, H17, H18, H19, H20, H21, H22, H23, H24, H25, H26, H27, H28, H29 and H30": "1 C at 1.08 to 1.09 Å", "H7": "1 N at 1.02 Å, facing 1 O at 1.89 Å (N–H···O 138°)", "O1, O3 and O4": "1 C at 1.22 Å", "O2": "2 C at 1.33 and 1.48 Å (120° apart)", "N1": "1 C at 1.29 Å and 1 N at 1.39 Å (C–N–N 109°)", "N2": "2 C at 1.36 and 1.42 Å and 1 N at 1.39 Å", "N3": "1 H at 1.02 Å and 2 C at 1.36 and 1.44 Å (C–N–C 120°)", "N4": "3 C (1 at 1.37, 1 at 1.40 and 1 at 1.45 Å)", "Br": "1 C at 1.89 Å", "F": "1 C at 1.39 Å"}, "lowest_mixture_of_other_formulas": [{"formula": "C", "share_of_atoms": 0.44}, {"formula": "NH3·H2O", "space_group": "Pbca", "share_of_atoms": 0.187, "formation_energy_eV_per_atom": -0.675}, {"formula": "CH4", "space_group": "I-43m", "share_of_atoms": 0.133, "formation_energy_eV_per_atom": -0.258, "structure_is_from": "the Materials Project"}, {"formula": "H2O", "space_group": "R-3", "share_of_atoms": 0.08, "formation_energy_eV_per_atom": -1.067, "structure_is_from": "the Materials Project"}, {"formula": "NH4Br", "space_group": "P-43m", "share_of_atoms": 0.08, "formation_energy_eV_per_atom": -0.6, "structure_is_from": "the Materials Project"}, {"formula": "NH4F", "space_group": "P-43m", "share_of_atoms": 0.08, "formation_energy_eV_per_atom": -0.962, "structure_is_from": "our own calculations"}], "energy_above_that_mixture_meV_per_atom": 239}, "structure": {"cell": {"a": 8.289, "b": 9.558, "c": 11.259, "alpha": 109.7, "beta": 95, "gamma": 111.38}, "sites": [["C", "1a", 0, 0, 0], ["C", "1a", -0.016, 0.4715, 0.4746], ["C", "1a", 0.0072, 0.9641, 0.1097], ["C", "1a", 0.0265, 0.4666, 0.8912], ["C", "1a", 0.0682, 0.3314, 0.8544], ["C", "1a", 0.1157, 0.2533, 0.5004], ["C", "1a", 0.138, 0.6116, 0.8839], ["C", "1a", 0.1351, 0.4706, 0.4301], ["C", "1a", 0.1826, 0.1367, 0.5129], ["C", "1a", 0.1859, 0.084, 0.6253], ["C", "1a", 0.1996, 0.3599, 0.4422], ["C", "1a", 0.2215, 0.3445, 0.8106], ["C", "1a", 0.2693, -0.0404, 0.5783], ["C", "1a", 0.2946, 0.6269, 0.8414], ["C", "1a", 0.2984, 0.7535, 0.2628], ["C", "1a", 0.2976, 0.2209, 0.7604], ["C", "1a", 0.3335, 0.4916, 0.8056], ["C", "1a", 0.3812, 0.6592, 0.196], ["C", "1a", 0.3873, 0.8717, 0.3875], ["C", "1a", 0.4416, 0.2186, 0.9568], ["C", "1a", 0.4783, 0.3264, 0.7388], ["C", "1a", 0.5171, 0.2448, 0.2317], ["C", "1a", 0.551, 0.685, 0.253], ["C", "1a", 0.5573, 0.8994, 0.4452], ["C", "1a", 0.5892, 0.0081, 0.1247], ["C", "1a", 0.5928, 0.1671, 0.123], ["C", "1a", 0.6397, 0.8066, 0.3766], ["C", "1a", 0.6285, 0.6087, 0.7494], ["C", "1a", 0.7576, 0.7334, 0.8777], ["C", "1a", 0.7653, 0.6978, 0.9876], ["C", "1a", 0.7787, 0.2791, 0.1233], ["C", "1a", 0.8761, 0.8853, 0.8845], ["C", "1a", 0.8902, 0.8128, 0.1027], ["C", "1a", 0.8986, 0.3676, 0.5328], ["C", "1a", 0.9663, 0.2598, 0.5465], ["H", "1a", -0.0192, 0.2176, 0.8585], ["H", "1a", 0.091, 0.1178, 0.0045], ["H", "1a", 0.102, 0.0532, 0.2005], ["H", "1a", 0.1039, 0.7156, 0.9127], ["H", "1a", 0.1663, 0.7352, 0.2195], ["H", "1a", 0.2013, 0.5548, 0.3871], ["H", "1a", 0.2914, 0.0168, 0.7954], ["H", "1a", 0.3176, 0.3575, 0.4086], ["H", "1a", 0.314, 0.5654, 0.0991], ["H", "1a", 0.3814, 0.7409, 0.8374], ["H", "1a", 0.3833, 0.1576, 0.2231], ["H", "1a", 0.4529, 0.9231, 0.1131], ["H", "1a", 0.5136, 0.3571, 0.2305], ["H", "1a", 0.5735, 0.668, 0.6998], ["H", "1a", 0.6124, 0.6094, 0.1997], ["H", "1a", 0.5996, 0.2734, 0.325], ["H", "1a", 0.6211, 0.9927, 0.5426], ["H", "1a", 0.643, -0.0489, 0.0467], ["H", "1a", 0.6698, 0.0318, 0.2172], ["H", "1a", 0.6733, 0.581, 0.9841], ["H", "1a", 0.6989, 0.5515, 0.6858], ["H", "1a", 0.7743, 0.8315, 0.4201], ["H", "1a", 0.7894, 0.3998, 0.134], ["H", "1a", 0.7815, 0.3689, 0.568], ["H", "1a", 0.8131, 0.2232, 0.0332], ["H", "1a", 0.8748, 0.2921, 0.2035], ["H", "1a", 0.8717, 0.9132, 0.7987], ["H", "1a", 0.8946, 0.7847, 0.1883], ["H", "1a", 0.9012, 0.1796, 0.5927], ["H", "1a", 0.9057, 0.4579, 0.9241], ["O", "1a", 0.2956, 0.8758, 0.6316], ["O", "1a", 0.4679, 0.1107, -0.0028], ["O", "1a", 0.5137, 0.3676, 0.0117], ["O", "1a", 0.5906, 0.2787, 0.7038], ["N", "1a", 0.2517, 0.067, 0.4255], ["N", "1a", 0.3044, -0.0365, 0.4635], ["N", "1a", 0.3161, 0.1366, 0.8419], ["N", "1a", 0.4816, 0.477, 0.7605], ["Br", "1a", 0.8865, 0.6152, 0.4537], ["F", "1a", 0.0153, 0.0021, 0.6382]], "relaxed_in": "r²SCAN+rVV10", "before_relaxation": {"source": "a measured one from the Crystallography Open Database", "space_group": "P1", "cell": {"a": 8.412, "b": 9.766, "c": 11.569, "alpha": 108.58, "beta": 95.88, "gamma": 110.23}, "sites": [["C", "1a", 0, 0, 0], ["C", "1a", 0.0015, 0.5004, 0.5004], ["C", "1a", 0.0056, 0.9722, 0.1087], ["C", "1a", 0.0392, 0.4876, 0.8978], ["C", "1a", 0.0864, 0.3605, 0.8656], ["C", "1a", 0.1301, 0.2841, 0.5235], ["C", "1a", 0.1412, 0.6253, 0.8896], ["C", "1a", 0.1523, 0.5006, 0.4606], ["C", "1a", 0.2004, 0.171, 0.5384], ["C", "1a", 0.21, 0.1225, 0.6497], ["C", "1a", 0.217, 0.3933, 0.4723], ["C", "1a", 0.2353, 0.3735, 0.8248], ["C", "1a", 0.2925, 0.0018, 0.6063], ["C", "1a", 0.296, 0.644, 0.8504], ["C", "1a", 0.3031, 0.8039, 0.2961], ["C", "1a", 0.3163, 0.2563, 0.779], ["C", "1a", 0.3413, 0.5159, 0.8184], ["C", "1a", 0.378, 0.7064, 0.2248], ["C", "1a", 0.3947, 0.9055, 0.415], ["C", "1a", 0.4582, 0.2594, 0.9768], ["C", "1a", 0.4897, 0.3582, 0.7568], ["C", "1a", 0.5285, 0.2874, 0.2454], ["C", "1a", 0.5349, 0.7152, 0.2733], ["C", "1a", 0.5538, 0.9135, 0.4633], ["C", "1a", 0.5903, 0.0511, 0.1481], ["C", "1a", 0.6006, 0.206, 0.1436], ["C", "1a", 0.621, 0.8157, 0.3892], ["C", "1a", 0.6291, 0.6323, 0.7641], ["C", "1a", 0.7569, 0.751, 0.8867], ["C", "1a", 0.7623, 0.725, 0.9976], ["C", "1a", 0.7816, 0.31, 0.144], ["C", "1a", 0.8798, 0.8926, 0.8908], ["C", "1a", 0.8847, 0.8322, 0.1059], ["C", "1a", 0.9155, 0.3948, 0.5497], ["C", "1a", 0.9802, 0.2885, 0.5612], ["H", "1a", 0.0169, 0.2668, 0.8718], ["H", "1a", 0.0795, 0.0941, 0.0003], ["H", "1a", 0.0883, 0.0452, 0.1822], ["H", "1a", 0.1066, 0.7091, 0.9106], ["H", "1a", 0.1948, 0.7987, 0.2629], ["H", "1a", 0.2086, 0.5729, 0.4263], ["H", "1a", 0.2834, 0.0779, 0.8398], ["H", "1a", 0.318, 0.3929, 0.4464], ["H", "1a", 0.3178, 0.6354, 0.1436], ["H", "1a", 0.3659, 0.7388, 0.8459], ["H", "1a", 0.4084, 0.2216, 0.2344], ["H", "1a", 0.4707, 0.9837, 0.1368], ["H", "1a", 0.5368, 0.3859, 0.2408], ["H", "1a", 0.5784, 0.6871, 0.7253], ["H", "1a", 0.5832, 0.6509, 0.2256], ["H", "1a", 0.5943, 0.3064, 0.326], ["H", "1a", 0.6161, 0.9832, 0.5445], ["H", "1a", 0.6368, 0.0015, 0.0825], ["H", "1a", 0.6567, 0.069, 0.2281], ["H", "1a", 0.6809, 0.6326, 0.9986], ["H", "1a", 0.6928, 0.5886, 0.7082], ["H", "1a", 0.7296, 0.8207, 0.4216], ["H", "1a", 0.7821, 0.4074, 0.1413], ["H", "1a", 0.8143, 0.3953, 0.575], ["H", "1a", 0.8159, 0.2573, 0.0719], ["H", "1a", 0.8621, 0.3315, 0.219], ["H", "1a", 0.8803, 0.9146, 0.8182], ["H", "1a", 0.8863, 0.8103, 0.1784], ["H", "1a", 0.9221, 0.2168, 0.5954], ["H", "1a", 0.9374, 0.479, 0.9253], ["O", "1a", 0.3221, 0.9202, 0.6593], ["O", "1a", 0.4805, 0.1544, 0.0203], ["O", "1a", 0.5227, 0.4005, 0.0264], ["O", "1a", 0.601, 0.3129, 0.7238], ["N", "1a", 0.2663, 0.1021, 0.4538], ["N", "1a", 0.3233, 0.0027, 0.4932], ["N", "1a", 0.3423, 0.1777, 0.8628], ["N", "1a", 0.4882, 0.5028, 0.7757], ["Br", "1a", 0.9123, 0.6497, 0.4853], ["F", "1a", 0.0441, 0.0419, 0.6632]]}}, "measured": ["Measured at an unlisted temperature: a = 8.412 Å, b = 9.766 Å, c = 11.569 Å, α = 108.58°, β = 95.88° and γ = 110.23° (Bao et al., Organic letters, 2015; COD 1555328). The relaxed volume is 7.5% smaller. In the measured cell, the relaxed fractional coordinates put every atom but H within 0.28 Å of its measured place, and every H within 0.47 Å. A measured place of H is often rough, above all where it was found with X-rays, which hardly see H and put it too near the atom that it is bonded to. One C atom's 2 nearest C in the measured crystal lie at a mean of 1.36 Å, and in the relaxed one the same atoms lie at a mean of 1.39 Å. Either the calculation or the measurement may be at fault, since published coordinates are often much less sure than the cell."], "notes_on_the_results": {"notes": ["DFT reaches this structure both by itself and after a learned potential has taken the relaxation's first steps. No distortion of lower symmetry was looked for, except any that an order of spins or orbitals brings, so the crystal may be unstable against one.", "The crystal's relaxation moved far from the starting structure.", "Its volume ends 8% smaller than in the measured structure from which it began. The calculation leaves out thermal and zero-point expansion.", "The strongest bonds, judged by their lengths, form separate C₃₅H₃₀O₄N₄BrF groups, and the shortest contact between those is H–H at 2.13 Å. Between atoms other than H it is C–O at 3.21 Å.", "The NH₄F in the mixture lies 11 meV per atom below a measured form, which is in space group P6_3mc (COD 2107259).", "No moments survive from a start with parallel spins.", "The band gap is direct, at the zone-boundary point k = (0.5, 0, −0.5). Here k is in the reciprocal axes of the conventional cell."]}, "run_times": {"relaxation_and_ground_state": ["The learned potential PET-MAD, first guess at the structure, which DFT may not use (75 atoms): 1.8 min on 4 vCPUs (AMD EPYC).", "r²SCAN+rVV10 single point, 2 runs (75 atoms, 12 k-points, spin-polarised): 36 to 42 s each on 16 vCPUs (Intel Xeon).", "r²SCAN+rVV10 relaxation, 4 runs (75 atoms): from 38 s (8 k-points, 18 steps) to 1.7 min (18 k-points, 11 steps) on 16 vCPUs, summing to 4.3 min.", "r²SCAN+rVV10 single point with band energies, 3 runs (75 atoms, 18 k-points): from 26 s (bands at 15 k-points) to 54 s (bands at 38 k-points) on 16 vCPUs, summing to 2.1 min.", "Together these used 2.2 vCPU-hours."]}}